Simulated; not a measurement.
{"formula": "Ru2FeSi", "space_group": "P4/mmm", "property": "band gap", "method": {"name": "HSE06, without phonons or spin–orbit coupling", "program": "dft", "known_error": "In our tests HSE06 closed several narrow gaps, of up to 0.3 eV, and an optical one of 0.75 eV. A zero can also be false where the real crystal has a lower symmetry."}, "notes": ["The remaining notes are on the crystal's structure and ground state.", "r²SCAN puts the magnetic metals Cr, Fe and Co too low in energy beside many of their compounds, so one that has been made can seem unstable, most of all where that element is among its competing phases.", "r²SCAN can give a metal moments that are too large, or that the real one lacks, and can choose the wrong order."], "structure": {"cell": {"a": 4.139, "c": 2.943}, "sites": [["Ru", "2e", 0, 0.5, 0.5], ["Fe", "1a", 0, 0, 0], ["Si", "1c", 0.5, 0.5, 0]], "relaxed_in": "r²SCAN", "starting_structure": "a calculated one from the Open Quantum Materials Database"}, "values": {"band_gap_eV": 0.0}, "ground_state": {"method": "r²SCAN", "program": "dft", "energy_above_hull_meV_per_atom": 36, "band_gap_eV": 0.0, "magnetic_order": "antiferromagnetic"}, "notes_on_the_results": {"notes": ["The remaining notes are on the crystal's structure and ground state.", "The crystal lies 36 meV per atom above another structure of this formula, one from the Materials Project in space group Fm-3m."]}, "run_times": {"this_property": ["HSE06 single point with band energies (8 atoms, 225 k-points, bands at 7 k-points, spin-polarised): 27 s on 16 vCPUs (AMD EPYC).", "HSE06 single point (8 atoms, 225 k-points, spin-polarised): 20 s on 16 vCPUs (AMD EPYC).", "Together these used 13 vCPU-minutes."]}}